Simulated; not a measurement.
{"material": "amorphous SiO₂/largely crystalline HfO₂ with an oxide layer of 75% Tb and 25% Ti", "family": "dipole layers between amorphous silica and largely crystalline hafnia", "design": {"dopant": "Ti", "codopant": "Tb", "share": 75}, "added_cations_1e14_per_cm2": {"Tb": 5.44, "Ti": 1.81}, "method": "Learned potentials made this structure. NEP89 quenched the two films, and PET-MAD relaxed them, and then, with every mass set to 25 u, melted the middle of the stack at 5000 K, held it at 3200 K for 4.5 ps, cooled it to 1400 K in 9 ps and then to 100 K, and relaxed it. r²SCAN in our DFT code at 500 eV (PAW, Γ point, dipole correction) then relaxed it for up to 12 steps, towards 0.12 eV/Å. Atoms tagged 0 stayed where the potentials put them, and those tagged 2 moved as one body. The undoped stacks' and crystalline oxides' values were calculated beforehand in our DFT code, with the same PAW files. A threshold shift is the vacuum step of a blank, which is the same stack with a layer of HfO₂, less this stack's. The learned potential is poor for open 4f shells, so it melted Y in place of Tb, and only the DFT relaxation tells the two apart. There Tb is trivalent, with its 4f electrons held in the core, so their levels are left out of the gap.", "check_against_measurements": "This method missed its check: for six elements, differences between mean shifts were 0.32 V off, where 0.25 was allowed and predicting no change gives 0.44. That supports a large change's direction, and not its size. The other quantities are unchecked. No measured shift was compared for Tb. Measured with Ti alone, in other stacks: about +0.25 V for 1 nm of its oxide (Maeng et al., Applied Physics Letters 96, 082905, 2010).", "limits": "There is no silicon channel, gate metal or fixed charge, and the layer was put at the interface by hand. The potentials have no explicit long-range electrostatics. PET-MAD's energies favour large dipoles more than r²SCAN's do, so it probably exaggerates differences between layers. The slab's free faces can set its gap. The melt's height is fixed by an assumed volume for each oxide, which the added thickness mostly repeats.", "note": "This is one small glass. Its step scatters from glass to glass by 0.6 to 1.2 V, depending on the layer, so only the mean of many is a prediction. A state's shares are as our DFT code divides it among the atoms, and another division would give other shares.", "caution": "Some of these results are doubtful; see the notes after them.", "zero_of_the_shifts": "The blank only adds HfO₂ to HfO₂, which should shift nothing, yet its vacuum step lies 0.26 ± 0.05 V from that of the stack with no layer, for an unknown cause. So the zero of these shifts is unsure by about that much, and those from the blank were mostly more negative than the measured ones. This layer's mean shift is negative from the blank and positive from the stack with no layer, so the calculation doesn't show which way it moves a threshold.", "threshold_shift_of_all_cells_V": {"mean": -0.257, "standard_error": 0.068, "cells": 128, "mean_from_the_stack_with_no_layer": 0.008}, "r2SCAN": {"vacuum_step_hafnia_less_silica_eV": -1.599, "slab_gap_eV": 3.313, "highest_filled_state_shares": {"O": 0.95, "Si": 0.03, "Hf": 0.0, "Ti": 0.0, "Tb": 0.02}, "lowest_empty_state_shares": {"O": 0.22, "Si": 0.01, "Hf": 0.03, "Ti": 0.74, "Tb": 0.01}, "threshold_shift_V": -0.404, "largest_force_left_eV_per_angstrom": 0.376, "dopants": {"Tb": {"effective_coordination_number": 5.91, "oxygen_bond_angstrom": 2.287, "share_of_its_oxygens_on_Si": 0.39, "share_of_its_oxygens_on_Hf": 0.7}, "Ti": {"effective_coordination_number": 4.1, "oxygen_bond_angstrom": 1.847, "share_of_its_oxygens_on_Si": 0.25, "share_of_its_oxygens_on_Hf": 0.5}}, "Si_O_Si_bridges": 41, "oxygens_on_one_Si": 14, "O_O_bonds": 0}, "structure_from_the_learned_potentials": {"cell_angstrom": [10.5, 10.5, 30.0], "elements": "O O Si O Si Si Si O O O O Si O O O O O O O Si O Si O Si O Si Si O O Si O Si O O O O O Si O O Si O Si Si O O Si O O O O Si Si O O O Si O Si O O O O O O O O Si O Si Si O Hf O O Hf O Hf O O Hf O Hf O O O O O Hf Hf O O Hf O O O O Hf O O Hf O O O O O O O Hf Hf O O O O Hf O Hf O Hf Hf O O Hf Hf Hf O O Hf O O Hf O Hf O O O O Hf O Hf O O O O Ti Ti Tb Tb O Tb O Tb O O O O O O O O O O Tb Tb O", "tags": "011100011011011010010101011011011011110001000101111110110001100010011101221111111222212112211211212112111122122121222221122211212222211122112121111111111111111111111", "positions_angstrom": [[1.367, 3.552, 9.386], [1.228, 3.807, 14.476], [6.962, 4.809, 9.956], [4.287, 6.295, 12.632], [2.68, 0.043, 7.591], [1.785, 3.06, 7.889], [7.221, 2.867, 6.274], [6.286, 1.463, 10.548], [0.087, 8.568, 14.773], [1.906, 1.447, 7.823], [7.044, 9.987, 12.003], [3.904, 7.906, 12.603], [5.672, 4.278, 8.978], [2.944, 6.389, 19.02], [6.548, 0.174, 14.553], [3.459, 10.0, 8.937], [2.96, 3.786, 18.851], [0.466, 3.497, 6.964], [2.461, 7.602, 8.916], [1.984, 0.925, 15.75], [6.526, 1.433, 5.873], [2.852, 8.809, 17.24], [8.234, 2.994, 7.627], [7.432, 0.261, 10.618], [9.153, 5.465, 6.897], [5.323, 5.067, 12.382], [8.03, 0.095, 15.342], [6.089, 9.77, 7.107], [9.039, 0.537, 10.644], [5.874, 10.219, 13.089], [8.081, 5.749, 9.215], [0.129, 9.906, 13.885], [1.967, 3.319, 11.992], [5.876, 3.805, 6.487], [2.034, 10.23, 16.891], [2.597, 8.1, 13.458], [6.234, 5.654, 11.164], [1.976, 2.514, 10.607], [10.291, 7.312, 8.21], [7.688, 7.738, 7.685], [4.943, 3.433, 7.798], [3.325, 1.808, 15.586], [8.811, 6.591, 8.018], [9.366, 3.856, 6.744], [3.839, 0.305, 6.443], [3.813, 8.413, 11.064], [5.399, 0.698, 6.84], [3.556, 2.009, 10.469], [7.863, 3.743, 10.814], [0.778, 5.619, 12.696], [2.77, 9.02, 18.911], [0.824, 4.049, 12.89], [8.392, 3.656, 12.373], [5.242, 8.067, 8.897], [4.967, 3.548, 11.894], [9.959, 3.245, 12.481], [3.756, 8.474, 9.468], [8.5, 3.417, 5.355], [6.584, 8.789, 8.275], [4.919, 0.993, 12.667], [4.466, 9.056, 17.02], [1.533, 9.385, 7.294], [3.312, 3.668, 7.588], [7.314, 9.8, 9.324], [9.625, 6.237, 15.517], [0.505, 9.265, 9.687], [5.182, 1.82, 8.03], [0.063, 10.416, 10.783], [8.327, 5.142, 13.112], [4.945, 2.01, 11.348], [1.046, 8.33, 8.473], [1.07, 1.176, 10.632], [8.326, 9.65, 23.111], [4.828, 0.586, 24.638], [6.763, 4.186, 18.994], [1.251, 0.163, 19.298], [10.044, 9.243, 18.844], [2.485, 3.707, 16.026], [9.214, 0.143, 14.266], [4.799, 4.075, 20.936], [10.024, 2.738, 20.545], [10.073, 5.518, 22.829], [1.321, 4.399, 23.115], [3.076, 0.262, 22.826], [3.074, 5.51, 22.82], [8.052, 1.477, 16.192], [10.076, 0.268, 22.818], [3.161, 5.549, 15.218], [8.369, 5.405, 19.268], [6.575, 6.986, 24.211], [1.323, 0.584, 24.639], [7.724, 6.814, 17.888], [3.126, 7.758, 20.506], [1.321, 3.027, 24.589], [1.02, 2.029, 16.462], [1.11, 4.618, 17.159], [4.82, 3.028, 24.593], [6.392, 7.974, 16.969], [3.073, 2.984, 22.633], [4.813, 9.296, 20.92], [6.553, 2.764, 20.496], [8.322, 5.838, 24.645], [1.833, 7.689, 16.726], [1.229, 4.118, 20.868], [10.194, 6.544, 18.857], [1.22, 1.581, 20.75], [10.074, 8.241, 22.632], [6.574, 8.239, 22.628], [6.576, 8.069, 20.587], [10.075, 6.988, 24.217], [4.825, 5.837, 24.634], [5.048, 6.489, 17.166], [10.076, 2.992, 22.631], [9.773, 3.95, 18.873], [3.075, 6.983, 24.208], [3.075, 8.236, 22.624], [10.076, 1.735, 24.213], [6.576, 0.267, 22.821], [6.576, 1.733, 24.216], [3.097, 2.628, 20.501], [8.345, 9.433, 20.942], [8.326, 0.585, 24.639], [1.324, 9.65, 23.11], [3.075, 1.733, 24.217], [10.151, 7.945, 20.506], [6.713, 1.313, 18.895], [8.324, 8.28, 24.584], [1.349, 5.243, 19.124], [4.824, 8.278, 24.582], [8.327, 3.026, 24.586], [4.824, 4.395, 23.114], [6.576, 5.514, 22.823], [8.325, 4.402, 23.116], [2.959, 1.148, 19.021], [8.374, 4.166, 21.013], [5.073, 6.832, 20.298], [1.327, 8.278, 24.583], [4.826, 9.649, 23.11], [6.705, 9.143, 18.836], [8.316, 0.182, 19.322], [1.327, 5.837, 24.64], [8.332, 1.594, 20.793], [6.57, 2.988, 22.635], [8.276, 6.884, 20.646], [4.924, 5.564, 15.541], [8.076, 5.646, 14.829], [9.694, 3.05, 16.822], [1.335, 6.708, 14.427], [5.781, 4.741, 13.958], [6.376, 2.664, 14.979], [9.996, 1.312, 18.823], [4.729, 5.096, 18.863], [1.306, 6.842, 20.808], [4.778, 3.956, 16.372], [7.484, 2.623, 13.21], [1.237, 9.413, 20.926], [5.095, 8.829, 13.293], [0.194, 9.766, 12.274], [1.36, 0.362, 14.378], [6.641, 6.853, 15.251], [7.913, 4.112, 15.807], [8.028, 9.269, 16.316], [9.954, 7.892, 16.913], [4.854, 0.09, 19.078], [4.868, 1.611, 20.673]]}, "structure_after_r2SCAN": {"cell_angstrom": [10.5, 10.5, 30.0], "elements": "O O Si O Si Si Si O O O O Si O O O O O O O Si O Si O Si O Si Si O O Si O Si O O O O O Si O O Si O Si Si O O Si O O O O Si Si O O O Si O Si O O O O O O O O Si O Si Si O Hf O O Hf O Hf O O Hf O Hf O O O O O Hf Hf O O Hf O O O O Hf O O Hf O O O O O O O Hf Hf O O O O Hf O Hf O Hf Hf O O Hf Hf Hf O O Hf O O Hf O Hf O O O O Hf O Hf O O O O Ti Ti Tb Tb O Tb O Tb O O O O O O O O O O Tb Tb O", "tags": "011100011011011010010101011011011011110001000101111110110001100010011101221111111222212112211211212112111122122121222221122211212222211122112121111111111111111111111", "positions_angstrom": [[1.367, 3.552, 9.386], [0.786, 3.713, 14.484], [6.941, 4.825, 9.913], [4.341, 6.34, 12.723], [2.68, 0.043, 7.591], [1.785, 3.06, 7.889], [7.221, 2.867, 6.274], [6.229, 1.49, 10.495], [-0.003, 8.649, 14.494], [1.906, 1.447, 7.823], [6.943, 10.029, 11.963], [3.848, 7.933, 12.607], [5.672, 4.278, 8.978], [2.714, 6.519, 18.668], [6.38, 0.286, 14.478], [3.459, 10.0, 8.937], [2.753, 3.959, 18.239], [0.466, 3.497, 6.964], [2.461, 7.602, 8.916], [1.829, 1.093, 15.539], [6.526, 1.433, 5.873], [2.641, 8.915, 16.891], [8.234, 2.994, 7.627], [7.38, 0.3, 10.586], [9.153, 5.465, 6.897], [5.316, 5.093, 12.282], [7.891, 0.192, 15.185], [6.089, 9.77, 7.107], [8.98, 0.602, 10.58], [5.753, 10.295, 13.02], [8.081, 5.749, 9.215], [-0.015, 10.038, 13.708], [1.878, 3.179, 12.056], [5.876, 3.805, 6.487], [1.771, 10.28, 16.53], [2.522, 8.027, 13.427], [6.188, 5.72, 11.076], [1.933, 2.515, 10.595], [10.291, 7.312, 8.21], [7.688, 7.738, 7.685], [4.943, 3.433, 7.798], [3.208, 1.917, 15.35], [8.811, 6.591, 8.018], [9.366, 3.856, 6.744], [3.839, 0.305, 6.443], [3.807, 8.385, 11.061], [5.399, 0.698, 6.84], [3.51, 2.059, 10.386], [7.757, 3.706, 10.751], [0.696, 5.484, 12.54], [2.562, 9.174, 18.536], [0.661, 3.925, 12.855], [8.29, 3.6, 12.298], [5.242, 8.067, 8.897], [4.9, 3.602, 11.795], [9.831, 3.123, 12.339], [3.756, 8.474, 9.468], [8.5, 3.417, 5.355], [6.584, 8.789, 8.275], [4.786, 1.03, 12.562], [4.223, 9.284, 16.619], [1.533, 9.385, 7.294], [3.312, 3.668, 7.588], [7.314, 9.8, 9.324], [9.356, 6.344, 15.322], [0.505, 9.265, 9.687], [5.182, 1.82, 8.03], [-0.001, 10.466, 10.676], [8.282, 5.12, 12.961], [4.884, 2.053, 11.266], [1.046, 8.33, 8.473], [1.032, 1.184, 10.519], [8.034, 9.83, 22.644], [4.536, 0.765, 24.171], [6.516, 4.259, 18.593], [0.974, 0.381, 18.877], [9.787, 9.452, 18.406], [2.447, 3.777, 16.068], [9.048, 0.213, 14.086], [4.48, 4.253, 20.442], [9.756, 2.898, 20.076], [9.781, 5.698, 22.362], [1.03, 4.579, 22.648], [2.784, 0.442, 22.359], [2.782, 5.689, 22.353], [7.965, 1.529, 16.085], [9.784, 0.447, 22.351], [2.909, 5.353, 14.815], [8.069, 5.521, 18.918], [6.284, 7.165, 23.744], [1.032, 0.764, 24.172], [6.752, 6.891, 18.024], [2.892, 7.908, 20.114], [1.029, 3.206, 24.122], [1.01, 2.136, 16.502], [0.902, 4.944, 16.739], [4.529, 3.207, 24.126], [6.026, 8.164, 16.632], [2.782, 3.163, 22.166], [4.546, 9.448, 20.479], [6.237, 2.89, 20.059], [8.031, 6.018, 24.178], [1.658, 7.747, 16.439], [1.009, 4.308, 20.38], [9.794, 6.747, 18.393], [0.976, 1.792, 20.329], [9.782, 8.42, 22.165], [6.283, 8.419, 22.161], [6.345, 8.174, 20.064], [9.784, 7.168, 23.75], [4.533, 6.016, 24.167], [4.523, 6.788, 16.591], [9.784, 3.171, 22.164], [9.564, 4.153, 18.429], [2.784, 7.162, 23.74], [2.783, 8.415, 22.157], [9.784, 1.914, 23.746], [6.285, 0.446, 22.354], [6.284, 1.912, 23.749], [2.826, 2.848, 20.021], [8.043, 9.613, 20.449], [8.034, 0.764, 24.172], [1.033, 9.829, 22.643], [2.783, 1.912, 23.75], [9.835, 8.166, 20.067], [6.371, 1.506, 18.458], [8.033, 8.459, 24.117], [1.035, 5.511, 18.71], [4.532, 8.457, 24.115], [8.035, 3.206, 24.119], [4.532, 4.574, 22.647], [6.284, 5.694, 22.356], [8.033, 4.581, 22.649], [2.683, 1.357, 18.584], [8.123, 4.335, 20.568], [4.764, 6.99, 20.008], [1.035, 8.458, 24.116], [4.534, 9.828, 22.643], [6.422, 9.382, 18.376], [8.017, 0.412, 18.828], [1.035, 6.017, 24.173], [8.029, 1.778, 20.332], [6.278, 3.167, 22.168], [8.05, 7.027, 20.309], [4.647, 5.712, 15.123], [7.835, 5.708, 14.612], [9.719, 3.397, 16.269], [1.105, 6.627, 14.268], [5.807, 4.765, 13.825], [6.205, 2.731, 14.991], [9.739, 1.487, 18.48], [4.596, 5.379, 18.409], [0.976, 7.043, 20.309], [4.654, 4.185, 16.17], [7.35, 2.641, 13.183], [0.924, 9.62, 20.489], [4.979, 8.913, 13.299], [0.105, 9.802, 12.138], [1.134, 0.597, 14.179], [6.48, 6.967, 15.044], [7.692, 4.251, 15.698], [7.857, 9.308, 16.066], [9.864, 8.138, 16.544], [4.549, 0.252, 18.693], [4.546, 1.776, 20.289]]}, "notes_on_the_results": {"known_limit": "Where our DFT code holds a lanthanide's 4f shell in the core, it uses pslibrary's PAW files with an added f projector. That projector was set by agreement with VASP, so a repeat in VASP isn't wholly independent. "}, "run_times": ["melt and quench of 2 cells with the learned potential PET-MAD, 64 runs (165 atoms): 2,053 to 5,616 s each on 4 vCPUs (AMD EPYC, Intel Xeon).", "r²SCAN relaxation in our DFT code, 128 runs (165 atoms): 130 to 933 s each on 16 vCPUs (AMD EPYC, Intel Xeon).", "HSE06 single point in our DFT code, 4 runs (165 atoms): 661 to 766 s each on 16 vCPUs (AMD EPYC)."]}